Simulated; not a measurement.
{"formula": "CsInUBr6", "space_group": "P-31c", "property": "orbital make-up of the electronic states", "method": {"name": "r²SCAN+U (U = 1 eV on uranium), with Löwdin's projections of the states", "program": "dft", "known_error": "We haven't tested it with a U on an f shell, and without a U another choice of orbitals often changes a share by 10 to 60% of itself, and typically moves a centre by 0.1 eV, or by 0.3 for an early metal's d and 0.7 for a metal's p."}, "notes": ["The DFT code projects the states on free atoms' orbitals, made orthogonal by Löwdin's method, and our own script averages over energy, so counts and shares are approximate.", "A shell's centre is the mean energy of the middle 80% of its filled states, over all its element's atoms, and its marks are the means around their 10% and 90% points. Its count includes its share of the bonds, so a formally empty shell has one too.", "Energies are from the valence-band top, and states are counted down to −12 eV, or −17 for Cs 5p, In 5s, In 5p, U 6d and Br 4p. A shell may have gaps between its marks, so its centre is a mean and needn't be a level. Weight in a distant band can pull a mark far out, and the centre too.", "The U lowers the filled states of the shell that it acts on and raises the empty ones, so these figures depend on its size.", "In reality the 5f states of U are much changed by spin–orbit coupling and by correlation, which are left out, so their figures are only a rough guide.", "The shares of the highest filled and the lowest empty state are means over any states that are degenerate with them. Those within 0.3 eV can differ, since a flatter band nearby can outweigh that state.", "The rest of the states lies in shells that aren't named, such as most elements' outer s, or in no orbital, as between the atoms. Most metals' empty p shells aren't projected on, so their neighbours' counts and shares take in part of that weight.", "The empty d shell of Cs isn't projected on, so the other atoms' shares take in part of that weight.", "The d shell of U is wide enough to take in part of the neighbours' states, so its weight in the filled states can be too high.", "These states are calculated without spin–orbit coupling, which would split Br 4p, Cs 5p and In 5p.", "The remaining notes are on the crystal's structure and ground state.", "The ground state's moments on uranium are the spins alone, without the orbital moments that spin–orbit coupling brings. The real moments on uranium, and their order, may be quite different, or they may vanish.", "In our tests on UO₂, CeO₂ and CeF₃, the gap in r²SCAN+U was about 1 to 3 eV too narrow (against the measured gaps in Chen and Kaltsoyannis, J. Phys. Chem. C 126, 11426, 2022; Lukens et al., Chemical Science, 2023; and Itoh et al., Journal of Luminescence, 2009).", "With spin–orbit coupling a gap in r²SCAN+U is usually too narrow, so it needn't be nearer the real one than the gap without.", "r²SCAN+U can choose the wrong magnetic order, or give one to a crystal that really has none."], "caution": "The crystal's structure or ground state is in some doubt; see the notes after the results.", "values": {"filled_shells": {"Cs 5p": {"electrons_per_atom": 6.0, "centre_eV": -7.69, "lower_mark_eV": -7.7, "upper_mark_eV": -7.6}, "In 5s": {"electrons_per_atom": 1.9, "centre_eV": -2.09, "lower_mark_eV": -4.1, "upper_mark_eV": -0.2}, "In 5p": {"electrons_per_atom": 0.8, "centre_eV": null, "lower_mark_eV": null, "upper_mark_eV": -1.8}, "U 6d": {"electrons_per_atom": 2.2, "centre_eV": null, "lower_mark_eV": null, "upper_mark_eV": -2.0}, "U 5f": {"electrons_per_atom": 2.8, "centre_eV": -1.04, "lower_mark_eV": -2.1, "upper_mark_eV": -0.3}, "Br 4p": {"electrons_per_atom": 5.3, "centre_eV": -2.19, "lower_mark_eV": -3.3, "upper_mark_eV": -1.4}}, "shares_within_0.3_eV_of_the_valence_band_top_percent": {"Br 4p": 40, "In 5s": 40, "U 5f": 14, "U 6d": 3, "the rest": 2}, "shares_within_0.3_eV_of_the_conduction_band_bottom_percent": {"U 5f": 84, "Br 4p": 13, "the rest": 2}, "shares_of_the_highest_filled_state_percent": {"Br 4p": 41, "U 5f": 27, "In 5s": 27, "U 6d": 3, "the rest": 2}, "shares_of_the_lowest_empty_state_percent": {"U 5f": 87, "Br 4p": 11, "the rest": 2}, "other_spins_edge_below_the_valence_band_top_eV": 0.2, "other_spins_edge_above_the_conduction_band_bottom_eV": 0.99, "top_and_bottom_have_opposite_spins": false}, "structure": {"cell": {"a": 8.125, "c": 14.422}, "sites": [["Cs", "2b", 0, 0, 0], ["In", "2c", "1/3", "2/3", 0.25], ["U", "2d", "2/3", "1/3", 0.25], ["Br", "12i", 0.0434, 0.397, 0.6373]], "relaxed_in": "r²SCAN+U (U = 1 eV on uranium)", "starting_structure": "a calculated one from the Alexandria database"}, "ground_state": {"method": "r²SCAN+U", "program": "dft", "energy_above_hull_meV_per_atom": 67, "magnetic_order": "ferromagnetic", "kind_of_order_is_decided_in_this_method": false}, "notes_on_the_results": {"notes": ["Part of In 5p lies far down, among the s bands, which pull its lower mark down to −14.3 eV, and can pull its centre too, which comes out at −4.16 eV, so neither is given as a value.", "Part of U 6d lies far down, among the s bands, which pull its lower mark down to −14.4 eV, and can pull its centre too, which comes out at −4.42 eV, so neither is given as a value.", "The highest energy at which Cs 5p holds most of the states is −7.62 eV, and the next band begins 3.50 eV above that.", "The remaining notes are on the crystal's structure and ground state.", "The magnetic order is undecided, since the lowest states are too close to rank with confidence. The spins lie 8.1 Å or more apart and hardly couple, so they would be paramagnetic at all but the lowest temperatures.", "The electrons with a U may settle in several states, and this is the lowest that a search found in this cell."]}, "run_times": {"this_property": ["r²SCAN+U single point with density of states (18 atoms, 48 k-points, 256-point k-mesh for the density of states, spin-polarised): 1.7 min on 16 vCPUs (Intel Xeon)."]}}